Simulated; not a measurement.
{"formula": "CoGaWO6", "space_group": "P4_2nm", "property": "electric field gradients and quadrupole couplings", "method": {"name": "r²SCAN+U (U = 2.3 eV on Co and 3 eV on W)", "program": "dft", "known_error": "In our tests on 74 crystals, none a known magnet or with a U, 83 quadrupole couplings lay typically 10% from the measured ones, but small ones can be far off, and in four salts with nearly degenerate d orbitals Fe's Mössbauer splittings were mostly 1.6 to 3 times too large."}, "notes": ["The gradients are for atoms at rest. Vzz is the tensor's principal value of largest size. A coupling is the size of eQVzz/h, for the isotope's tabulated quadrupole moment Q (Stone, IAEA, INDC(NDS)-0833, 2021). A site's number counts its element's sites in the structure's order.", "Spin–orbit coupling is left out, which can move the gradients at and beside W. In our tests it moved some heavy elements' by next to nothing, and Bi's in Bi₂Se₃ by over half.", "We haven't compared a gradient at W with measurement, so the known error doesn't cover it.", "The remaining notes are on the crystal's structure and ground state.", "In a compound of low-spin Fe, Co or Ni without moments, the gap in r²SCAN+U can be too wide as well as too narrow."], "caution": "Some of these results are doubtful; see the notes after them.", "values": {"sites": {"Co": {"Vzz_1e21_V_per_m2": -1.49, "asymmetry": 0.35, "isotope": "59Co", "quadrupole_coupling_size_MHz": 15.2, "highest_NQR_line_MHz": 3.21}, "Ga": {"Vzz_1e21_V_per_m2": -0.9, "asymmetry": 0.97, "isotope": "69Ga", "quadrupole_coupling_size_MHz": 3.74, "highest_NQR_line_MHz": 2.15}, "W": {"Vzz_1e21_V_per_m2": -10.3, "asymmetry": 0.79}, "O1": {"Vzz_1e21_V_per_m2": -6.3, "asymmetry": 0.97, "isotope": "17O", "quadrupole_coupling_size_MHz": 3.9, "highest_NQR_line_MHz": 1.04}, "O2": {"Vzz_1e21_V_per_m2": -7.82, "asymmetry": 0.44, "isotope": "17O", "quadrupole_coupling_size_MHz": 4.84, "highest_NQR_line_MHz": 1.4}, "O3": {"Vzz_1e21_V_per_m2": -6.32, "asymmetry": 1.0, "isotope": "17O", "quadrupole_coupling_size_MHz": 3.92, "highest_NQR_line_MHz": 1.04}}}, "structure": {"cell": {"a": 4.521, "c": 8.777}, "sites": [["Co", "2a", 0, 0, 0], ["Ga", "2a", 0, 0, 0.3291], ["W", "2a", 0, 0, 0.6642], ["O", "4c", 0.1926, 0.1926, 0.831], ["O", "4c", 0.1968, 0.1968, 0.1618], ["O", "4c", 0.2015, 0.2015, 0.5051]], "relaxed_in": "r²SCAN+U (U = 2.3 eV on Co and 3 eV on W)", "starting_structure": "a calculated one from the Alexandria database"}, "ground_state": {"method": "r²SCAN+U", "program": "dft", "energy_above_hull_meV_per_atom": 58, "magnetic_order": "none"}, "notes_on_the_results": {"notes": ["By Löwdin's projections, Ga's p orbital along the axis of Vzz holds 0.45 electrons, and the two across it 0.43 each on average. These counts move charge from anions to cations, so they compare only between sites with like neighbours, and to about 0.03 electron. In our tests an imbalance of under 0.2 electron followed the gradient poorly.", "Where the asymmetry is near 1, Vzz's sign and axis say little."]}, "run_times": {"this_property": ["r²SCAN+U single point with electric field gradients (18 atoms, 192 k-points): 43 s on 4 vCPUs (Intel Xeon).", "r²SCAN+U single point (18 atoms, 192 k-points): 54 s on 4 vCPUs (Intel Xeon).", "Together these used 6.5 vCPU-minutes."]}}